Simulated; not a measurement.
{"formula": "La2WO6", "space_group": "P2/c", "property": "band gap", "method": {"name": "HSE06, without phonons or spin–orbit coupling, but for the values that name the coupling", "program": "dft"}, "notes": ["HSE06's band edges were sought on its k-mesh, at points where the ground state's bands lie at or near their edges, and where its own levels pointed to a narrower gap. So a place that symmetry doesn't fix is usually taken from those bands, and is only rough.", "The change that spin–orbit coupling makes to the gap is from HSE06 made self-consistent with it.", "Coordinates of k are in the reciprocal axes of the conventional cell."], "structure": {"cell": {"a": 7.903, "b": 5.603, "c": 11.913, "beta": 102.71}, "sites": [["La", "2e", 0, 0.184, 0.25], ["La", "2f", 0.5, 0.2341, 0.25], ["La", "4g", 0.3037, 0.2946, 0.9248], ["W", "4g", 0.2219, 0.2531, 0.6125], ["O", "4g", -0.0019, 0.1392, 0.8912], ["O", "4g", 0.1441, 0.3511, 0.4614], ["O", "4g", 0.2068, 0.5008, 0.2227], ["O", "4g", 0.2764, 0.0419, 0.7631], ["O", "4g", 0.3613, -0.0094, 0.072], ["O", "4g", 0.4322, 0.468, 0.6035]], "relaxed_in": "r²SCAN", "starting_structure": "a calculated one from the Materials Project"}, "values": {"band_gap_eV": 4.72, "gap_type": "indirect", "valence_top_at": "Γ", "conduction_bottom_at": "near k = (0.4, 0, −0.6)", "least_direct_gap_eV": 4.76, "least_direct_gap_at": "near k = (0.25, 0, 0.33)", "band_gap_with_spin_orbit_eV": 4.68, "gap_type_with_spin_orbit": "indirect, but nearly direct", "least_direct_gap_with_spin_orbit_eV": 4.71}, "ground_state": {"method": "r²SCAN", "program": "dft", "energy_above_hull_meV_per_atom": 19, "band_gap_eV": 3.64, "band_gap_with_spin_orbit_eV": 3.59, "magnetic_order": "none"}, "notes_on_the_results": {"notes": ["The remaining notes are on the crystal's structure and ground state.", "The crystal lies 19 meV per atom above another structure of this formula, one from the Materials Project in space group P2_12_12_1."], "on_the_method": {"known_error": "In our tests on 35 oxides of early transition metals to which it gave over 4 eV, HSE06's gap was always wider than the measured one, mostly an edge of absorption, by 1.0 eV on average."}}, "run_times": {"this_property": ["HSE06 single point with band energies, 2 runs (36 atoms): 31 s (8 k-points, bands at 3 k-points) and 35 s (12 k-points, bands at 9 k-points) on 16 vCPUs (AMD EPYC).", "HSE06+SOC single point with band energies (36 atoms, 8 k-points, bands at 3 k-points): 2.0 min on 32 vCPUs (AMD EPYC).", "Together these used 82 vCPU-minutes."]}}